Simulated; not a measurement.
{"material": "Pm-3m FeRh(110) on F-43m BAs(110)", "family": "metals on semiconductors and insulators", "design": {"substrate": "BAs", "film": "FeRh", "fit": 1}, "method": "One abrupt interface between two stoichiometric slabs in vacuum, at 0 K, with the film strained to the substrate. Indices are on the axes of each space group's standard setting. Each crystal was relaxed beforehand in r²SCAN+rVV10 in VASP. The learned potential PET-MAD ranked its faces and endings, and with D3 chose the arrangement, and but for magnetic metals and some other magnets set the film's thinning and inner displacements and each slab's far face, which DFT holds as they are. r²SCAN+rVV10 in our DFT code (PAW, 480 eV, dipole correction) relaxed up to 6 Å on each side of the interface, and the same atoms of each slab alone, for up to three pairs of endings. The values are those of the pair with the highest work of separation less the cost of its two cuts, which is the potential's less what the bare slabs gain in DFT. Band edges are those of the unstrained bulk crystals in HSE06, plus any spin–orbit shift from r²SCAN in VASP, lined up by the atoms' potentials in each slab's middle, and followed to the interface along any field there.", "check_against_measurements": {"summary": "The barriers were compared with published measurements on 249 pairs, whatever face was measured and with a pair's two barriers related by its measured gap, and were 0.45 eV off for electrons and 0.53 for holes (root mean square), with the largest misses on wide gaps. Their differences between two substrates under one metal beat predicting none, though for electrons only narrowly without the gaps of over 5 eV, but those between two metals on one substrate didn't: they were 0.44 eV off against 0.38, though 70% of those measured at 0.2 eV or more had the right sign. The works were compared with those of 62 pairs, mostly from liquid drops on ceramics or glass and then raised by 28% (the median by which the solid metals' calculated surface energies exceed their liquids' measured surface tensions), and were 0.76 J/m² too high on average, most of all on nitrides, SiC and diamond, and their differences were worse than predicting none (1.04 against 0.54 J/m²). The dipole is unchecked. Where two metals' barriers were calculated to differ by 0.65 eV or more, the measured difference was typically a third of that, so a ranking of metals is the calculation's, and may not hold in real contacts. The 25 electron barriers that were calculated at 0.6 eV or less, with 1.5 eV or more for holes, were 0.5 eV too low on average. About a fifth of the library was added after this comparison: most of its magnets, ordered alloys and semimetals, every crystal of over 24 atoms, and those with Pr, Nd or a noble gas. Eleven electron barriers with those metals, seven of them Cr's, were then 0.77 eV off, or 0.43 without Cr on BN, which was 2.2 eV too low. Three more were stopped unfinished.", "properties": {"electron barrier": {"bar": "missed, with an error in a change of substrate of 0.63 eV, against a bar of 0.40 and 1.31 for predicting no change", "least_change_taken_as_resolved": "0.65 eV"}, "hole barrier": {"bar": "missed, with an error in a change of substrate of 0.80 eV, against a bar of 0.40 and 1.71 for predicting no change", "least_change_taken_as_resolved": "0.8 eV"}}, "failed": {"a barrier's change between two metals on one substrate": "an error of 0.44 eV, against a bar of 0.40 and 0.38 for predicting no change", "work of separation": "an error in a change of 1.04 J/m², against a bar of 0.45 and 0.54 for predicting no change"}}, "known_limit": "Against measurements of liquid metals on crystals with a gap, this method's works of separation did worse than predicting no change. They are those of ideal, clean faces, and can be many times the measured ones, above all on diamond, SiC and nitrides. Our DFT code often warns that a k-mesh, which is shifted off Γ, lacks the crystal's symmetry. For 107 bulk crystals with that warning, the HSE06 gaps were within 0.1 eV of VASP's. Its effect on the slabs is untested.", "warnings": ["r²SCAN often makes a magnetic metal's moments too large, as it may FeRh's.", "Nothing tests how far the two crystals would react in time, or whether this interface could be grown. Other faces, endings or oxygen contents can give very different values."], "substrate": {"formula": "BAs", "space_group": "F-43m", "lattice_lengths_A": [4.78, 4.78, 4.78], "face": "(110)", "cells_in_the_ending": 1, "outer_planes_before_relaxing": "BAs, BAs at 1.7 Å", "on_the_relaxed_bare_face": "each element's outermost atom lies at a depth of 0.0 Å for As and 0.5 Å for B", "hse06_gap_eV": 1.75, "r2scan_rvv10_gap_without_spin_orbit_coupling_eV": 1.34, "spin_orbit_coupling_included": true, "bare_ionisation_energy_eV": 5.45, "bare_electron_affinity_eV": 3.69}, "film": {"formula": "FeRh", "space_group": "Pm-3m", "lattice_lengths_A": [2.984, 2.984, 2.984], "face": "(110)", "cells_in_the_ending": 1, "outer_planes_before_relaxing": "FeRh, FeRh at 2.1 Å", "on_the_relaxed_bare_face": "each element's outermost atom lies at a depth of 0.0 Å for Fe and 0.2 Å for Rh", "note": "The lattice lengths are the unstrained crystal's, and the bare levels the strained film's.", "bare_work_function_eV": 4.96}, "fit": "4 cells of FeRh(110) on 3 of BAs(110), with [001] along [1-1-2], in 48.5 Å² and 132 atoms; the film is strained by −1.9% and −1.9% in the plane and +2.1% along its normal", "values": {"electron_barrier_eV": 1.24, "hole_barrier_eV": 0.52, "work_of_separation_J_per_m2": 2.52, "shortest_distance_across_A": 2.07, "interface_dipole_eV": 0.03}, "standard_errors": {}, "definitions": {"electron_barrier_eV": "The substrate's conduction edge less the Fermi level.", "hole_barrier_eV": "The Fermi level less the substrate's valence edge.", "work_of_separation_J_per_m2": "The energy to part the interface into two relaxed slabs, with the film still strained.", "shortest_distance_across_A": "The shortest distance between an atom of the substrate and one of the film.", "interface_dipole_eV": "How far joining raises the film's levels against the substrate's, from where a common vacuum level puts them."}, "search": ["the learned potential PET-MAD, with D3's dispersion, relaxed 32 placings, and has a work of separation of 2.70 J/m² for this one", "BAs ends, before relaxing and in one cell of its face, in BAs, BAs at 1.7 Å", "FeRh ends, before relaxing and in one cell of its face, in FeRh, FeRh at 2.1 Å", "the potential has no spin, and was given V in place of Fe", "in the search, magnetic FeRh kept its bulk's structure throughout"], "other_endings": [], "bonding": "shortest distance across 2.07 Å (Fe–B, the film's atom first); contacts within 1.17 times their covalent radii and 0.7 Å of both atoms' shortest: Fe–B 6.2 per nm² at 2.07–2.53 Å, Rh–B 4.1 per nm² at 2.22–2.26 Å, Fe–As 8.3 per nm² at 2.37–2.81 Å, Rh–As 8.3 per nm² at 2.49–2.80 Å", "magnetism": ["bulk FeRh is ferromagnetic, with 3.4 µB on Fe and 1.1 µB on Rh and 4.4 µB for each formula unit, which came lowest from 4 collinear starts in VASP's r²SCAN before it was relaxed, by 55 meV for each magnetic atom; longer and non-collinear orders weren't tried, and the real crystal's may differ", "in our DFT code's spheres, which differ from VASP's, its magnetic atoms nearest the interface have 3.0 to 3.4 µB on Fe, against 3.4 µB on Fe at the bare face; inside the slab they have 3.4 µB on Fe", "with spins started as in the bulk, the joined cell has 103.5 µB, and its parts 104.5"], "moments_of_the_structures_atoms_bohr_magnetons": [-0.0, 0.0, -0.0, -0.0, -0.0, -0.0, -0.0, -0.0, -0.0, -0.0, -0.0, -0.0, -0.0, -0.0, -0.0, -0.0, -0.0, -0.0, -0.0, -0.0, 0.0, -0.0, -0.0, -0.0, 0.02, -0.0, -0.0, 0.01, -0.0, 0.0, -0.0, -0.0, -0.0, -0.0, -0.0, -0.0, -0.0, -0.0, -0.0, -0.0, -0.0, -0.0, -0.0, -0.0, -0.0, -0.0, -0.0, -0.0, -0.0, -0.0, -0.0, -0.0, -0.01, 0.01, -0.02, 0.02, -0.0, 0.0, -0.0, -0.0, -0.0, -0.0, -0.0, -0.0, -0.0, -0.0, -0.0, -0.0, -0.0, -0.0, -0.0, -0.0, -0.0, -0.0, -0.0, -0.0, -0.0, -0.0, -0.0, -0.0, 0.0, 0.0, -0.09, 0.0, 3.43, 1.01, 3.42, 1.09, 3.41, 1.1, 3.41, 1.11, 3.41, 1.1, 3.38, 0.81, 3.43, 1.01, 3.42, 1.09, 3.41, 1.1, 3.41, 1.1, 3.4, 1.02, 2.99, 0.74, 3.44, 1.0, 3.42, 1.09, 3.41, 1.09, 3.41, 1.11, 3.41, 1.11, 3.35, 0.76, 3.43, 1.01, 3.42, 1.09, 3.41, 1.1, 3.42, 1.1, 3.38, 1.04, 3.14, 0.78], "structure": {"cell_A": [[3.38, 4.78, 0.0], [-6.761, 4.78, 0.0], [0.0, 0.0, 48.0]], "symbols": "B As B As B As B As B As B As B As B As B As B As B As B As B As B As B As B As B As B As B As B As B As B As B As B As B As B As B As B As B As B As B As B As B As B As B As B As B As B As B As B As B As B As Fe Rh Fe Rh Fe Rh Fe Rh Fe Rh Fe Rh Fe Rh Fe Rh Fe Rh Fe Rh Fe Rh Fe Rh Fe Rh Fe Rh Fe Rh Fe Rh Fe Rh Fe Rh Fe Rh Fe Rh Fe Rh Fe Rh Fe Rh Fe Rh", "substrate_atoms": 84, "positions_from_the_learned_potential_A": [[-1.69, 6.9, 7.05], [-3.38, 5.9, 6.53], [-3.38, 9.56, 8.35], [-5.07, 3.61, 8.37], [-1.69, 7.16, 10.07], [-3.38, 5.97, 10.05], [-3.38, 4.78, 11.75], [-1.69, 8.37, 11.75], [-1.69, 7.17, 13.44], [-3.38, 5.98, 13.44], [-3.38, 4.78, 15.13], [-5.07, 3.59, 15.13], [-1.69, 7.17, 16.82], [-3.38, 5.98, 16.82], [-3.38, 9.56, 18.51], [-5.07, 3.59, 18.51], [-1.69, 7.17, 20.2], [-3.38, 5.98, 20.2], [-3.38, 4.78, 21.89], [-5.07, 3.59, 21.89], [-1.69, 7.17, 23.58], [-3.38, 5.98, 23.58], [-3.38, 4.78, 25.28], [-5.07, 3.6, 25.25], [-1.69, 7.13, 26.88], [-3.39, 5.98, 26.97], [-3.4, 4.82, 28.66], [-1.66, 8.28, 28.58], [-5.07, 6.9, 7.05], [-0.0, 1.12, 6.53], [-0.0, 4.78, 8.35], [1.69, 3.61, 8.37], [-5.07, 7.16, 10.07], [0.0, 1.19, 10.05], [0.0, 0.0, 11.75], [1.69, 3.59, 11.75], [1.69, 2.39, 13.44], [0.0, 1.2, 13.44], [0.0, 0.0, 15.13], [1.69, 3.59, 15.13], [-5.07, 7.17, 16.82], [0.0, 1.2, 16.82], [-0.0, 4.78, 18.51], [1.69, 3.59, 18.51], [1.69, 2.39, 20.2], [0.0, 1.2, 20.2], [0.0, 0.0, 21.89], [1.69, 3.59, 21.89], [-5.07, 7.17, 23.58], [-0.0, 1.2, 23.58], [3.37, 4.77, 25.28], [1.68, 3.58, 25.25], [-5.09, 7.11, 26.9], [-0.01, 1.16, 27.01], [-3.38, 9.46, 28.68], [1.63, 3.54, 28.57], [-1.69, 2.12, 7.05], [-0.0, 5.9, 6.53], [-3.38, 4.78, 8.35], [-1.69, 3.61, 8.37], [-1.69, 2.38, 10.07], [0.0, 5.97, 10.05], [0.0, 4.78, 11.75], [-1.69, 3.59, 11.75], [-1.69, 2.39, 13.44], [0.0, 5.98, 13.44], [0.0, 4.78, 15.13], [-1.69, 3.59, 15.13], [-1.69, 2.39, 16.82], [0.0, 5.98, 16.82], [-3.38, 4.78, 18.51], [-1.69, 3.59, 18.51], [-1.69, 2.39, 20.2], [0.0, 5.98, 20.2], [0.0, 4.78, 21.89], [-1.69, 3.59, 21.89], [-1.69, 2.39, 23.58], [-0.0, 5.98, 23.58], [0.01, 4.78, 25.25], [-1.68, 3.6, 25.25], [-1.67, 2.37, 26.89], [0.02, 6.0, 26.91], [0.02, 4.83, 28.53], [-1.67, 3.63, 28.57], [-1.65, 6.04, 41.47], [-2.5, 8.43, 41.47], [-3.34, 7.24, 39.32], [-0.81, 7.24, 39.32], [-1.65, 6.04, 37.16], [-2.5, 8.43, 37.16], [-3.34, 7.24, 35.01], [-0.81, 7.24, 35.01], [-1.65, 6.04, 32.85], [-2.5, 8.43, 32.85], [-3.34, 7.24, 30.7], [-0.81, 7.24, 30.7], [1.73, 3.65, 41.47], [0.88, 6.04, 41.47], [0.04, 4.85, 39.32], [2.57, 4.85, 39.32], [1.73, 3.65, 37.16], [0.88, 6.04, 37.16], [0.04, 4.85, 35.01], [2.57, 4.85, 35.01], [1.73, 3.65, 32.85], [0.88, 6.04, 32.85], [0.04, 4.85, 30.7], [2.57, 4.85, 30.7], [-3.34, 3.65, 41.47], [-4.19, 6.04, 41.47], [-5.03, 4.85, 39.32], [-2.5, 4.85, 39.32], [-3.34, 3.65, 37.16], [-4.19, 6.04, 37.16], [-5.03, 4.85, 35.01], [-2.5, 4.85, 35.01], [-3.34, 3.65, 32.85], [-4.19, 6.04, 32.85], [-5.03, 4.85, 30.7], [-2.5, 4.85, 30.7], [0.04, 1.26, 41.47], [-0.81, 3.65, 41.47], [-1.65, 2.46, 39.32], [0.88, 2.46, 39.32], [0.04, 1.26, 37.16], [-0.81, 3.65, 37.16], [-1.65, 2.46, 35.01], [0.88, 2.46, 35.01], [0.04, 1.26, 32.85], [-0.81, 3.65, 32.85], [-1.65, 2.46, 30.7], [0.88, 2.46, 30.7]], "relaxed_positions_A": [[-1.69, 6.9, 7.05], [-3.38, 5.9, 6.53], [-3.38, 9.56, 8.35], [-5.07, 3.61, 8.37], [-1.69, 7.16, 10.07], [-3.38, 5.97, 10.05], [-3.38, 4.78, 11.75], [-1.69, 8.37, 11.75], [-1.69, 7.17, 13.44], [-3.38, 5.98, 13.44], [-3.38, 4.78, 15.13], [-5.07, 3.59, 15.13], [-1.69, 7.17, 16.82], [-3.38, 5.98, 16.82], [-3.38, 9.56, 18.51], [-5.07, 3.59, 18.51], [-1.69, 7.17, 20.2], [-3.38, 5.98, 20.2], [-3.38, 4.78, 21.89], [-5.07, 3.59, 21.89], [-1.69, 7.17, 23.58], [-3.38, 5.98, 23.58], [-3.38, 4.78, 25.28], [-5.08, 3.6, 25.25], [-1.69, 7.15, 26.88], [-3.39, 5.99, 26.98], [-3.39, 4.83, 28.68], [-1.64, 8.28, 28.59], [-5.07, 6.9, 7.05], [-0.0, 1.12, 6.53], [-0.0, 4.78, 8.35], [1.69, 3.61, 8.37], [-5.07, 7.16, 10.07], [0.0, 1.19, 10.05], [0.0, 0.0, 11.75], [1.69, 3.59, 11.75], [1.69, 2.39, 13.44], [0.0, 1.2, 13.44], [0.0, 0.0, 15.13], [1.69, 3.59, 15.13], [-5.07, 7.17, 16.82], [0.0, 1.2, 16.82], [0.0, 4.78, 18.51], [1.69, 3.59, 18.51], [1.69, 2.39, 20.2], [0.0, 1.2, 20.2], [0.0, 0.0, 21.89], [1.69, 3.59, 21.89], [-5.07, 7.17, 23.58], [0.0, 1.2, 23.58], [3.37, 4.78, 25.29], [1.69, 3.58, 25.27], [-5.09, 7.13, 26.93], [-0.0, 1.16, 27.02], [-3.37, 9.48, 28.73], [1.64, 3.56, 28.61], [-1.69, 2.12, 7.05], [-0.0, 5.9, 6.53], [-3.38, 4.78, 8.35], [-1.69, 3.61, 8.37], [-1.69, 2.38, 10.07], [0.0, 5.97, 10.05], [0.0, 4.78, 11.75], [-1.69, 3.59, 11.75], [-1.69, 2.39, 13.44], [0.0, 5.98, 13.44], [0.0, 4.78, 15.13], [-1.69, 3.59, 15.13], [-1.69, 2.39, 16.82], [0.0, 5.98, 16.82], [-3.38, 4.78, 18.51], [-1.69, 3.59, 18.51], [-1.69, 2.39, 20.2], [0.0, 5.98, 20.2], [0.0, 4.78, 21.89], [-1.69, 3.59, 21.89], [-1.69, 2.39, 23.58], [0.0, 5.98, 23.58], [0.01, 4.78, 25.25], [-1.68, 3.59, 25.26], [-1.68, 2.36, 26.92], [0.01, 6.01, 26.91], [0.01, 4.77, 28.47], [-1.7, 3.65, 28.56], [-1.66, 6.23, 41.42], [-2.5, 8.62, 41.42], [-3.35, 7.42, 39.27], [-0.81, 7.42, 39.27], [-1.66, 6.23, 37.11], [-2.5, 8.62, 37.11], [-3.35, 7.43, 34.96], [-0.82, 7.42, 34.97], [-1.65, 6.22, 32.83], [-2.5, 8.62, 32.8], [-3.33, 7.41, 30.57], [-0.8, 7.4, 30.79], [1.72, 3.84, 41.42], [0.88, 6.23, 41.42], [0.03, 5.03, 39.27], [2.57, 5.03, 39.27], [1.72, 3.84, 37.11], [0.88, 6.23, 37.11], [0.03, 5.03, 34.98], [2.57, 5.04, 34.98], [1.73, 3.84, 32.85], [0.87, 6.22, 32.85], [0.04, 5.08, 30.52], [2.57, 5.09, 30.77], [-3.35, 3.84, 41.42], [-4.19, 6.23, 41.42], [-5.04, 5.03, 39.27], [-2.5, 5.03, 39.27], [-3.35, 3.84, 37.11], [-4.19, 6.23, 37.11], [-5.04, 5.03, 34.96], [-2.51, 5.04, 34.98], [-3.35, 3.84, 32.84], [-4.18, 6.22, 32.82], [-5.04, 5.12, 30.54], [-2.52, 5.01, 30.76], [0.03, 1.45, 41.42], [-0.81, 3.84, 41.42], [-1.66, 2.64, 39.27], [0.88, 2.64, 39.27], [0.03, 1.45, 37.11], [-0.81, 3.84, 37.11], [-1.66, 2.65, 34.97], [0.88, 2.64, 34.97], [0.03, 1.44, 32.84], [-0.81, 3.85, 32.84], [-1.66, 2.59, 30.68], [0.91, 2.68, 30.82]], "largest_force_eV_per_A": 0.045}, "notes_on_the_results": {"warnings": ["Real FeRh is ferromagnetic only above about 370 K, and an antiferromagnet below that (Barton et al., Sci. Rep. 7, 44397)."]}, "run_times": ["structure search with the learned potential PET-MAD and D3 (132 atoms): 229 s on 16 vCPUs (Intel Xeon).", "r²SCAN+rVV10 potentials and edges of a bulk crystal in our DFT code (2 atoms): 4 s on 16 vCPUs (AMD EPYC).", "HSE06 band edges of a bulk crystal in our DFT code (2 atoms): 8 s on 16 vCPUs (Intel Xeon).", "r²SCAN+rVV10 relaxation of a slab in our DFT code, 3 runs (48 to 132 atoms): 74 to 3,041 s each on 16 vCPUs (AMD EPYC).", "r²SCAN+rVV10 single point of a slab in our DFT code (132 atoms): 716 s on 60 vCPUs (Intel Xeon).", "r²SCAN+rVV10 single point of a slab in our DFT code, 2 runs (48 to 84 atoms): 113 to 205 s each on 16 vCPUs (Intel Xeon)."]}